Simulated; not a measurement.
{"title": "Diffusion of Ta through IrO₂, by Ir vacancies", "series": ["Guests in IrO₂, on the Ir site", "Ta in conducting borides, oxides and phosphides, on a metal's site"], "method": "Plane-wave PAW DFT in our DFT code, in a neutral periodic cell of the ideal crystal, of fixed size, at 0 K, with no zero-point energy or spin–orbit coupling. The learned potentials PET-MAD-S 1.6 and PET-OMat-S 1.0 proposed starting structures, and give none of the values. r²SCAN relaxed them with quicker settings: a 2×2×2 k-mesh, a smearing of 0.2 eV, coarser grids, larger cores for a host's late metals, and plane waves that fade out around 390 eV. r²SCAN's energies are single points at those structures, on a 5×5×5 mesh (interpolated from a coarser one) with that cutoff at 570 eV and a search for lower electronic and magnetic states, and are extrapolated from a smearing of 0.1 eV to none. PBEsol, RPBE and optB86b-vdW gave single points on the coarse mesh, with spin only where r²SCAN has moments and with those structures stretched to each one's own lattice, and take r²SCAN's correction for the mesh. Tantalum has 13 valence electrons.", "search": "As the barrier was high, each potential led a search of its own. In the one that is kept, the potential found 22 forms and tried 218 paths between them. Over both, r²SCAN made 52 relaxations, screened the saddles that could matter by single points, and made 37 climbing-image elastic bands, from bent starts. No saddle's vibrations were calculated. The search allows one vacancy, within 5.7 Å of the guest, and at most one host atom on a wrong site, so it leaves out clusters of vacancies. This is diffusion through the perfect lattice, while in a real film grain boundaries are often much faster.", "definitions": "The migration barrier is the highest saddle of the lowest path found on which the guest can travel without end, over the defect's lowest form. The pair has to travel as a whole, so the vacancy must also get round the guest, or leave it and come back. A binding energy is positive where the two attract. The activation energies are the highest saddle over the lone guest on its site, with and without the cost of making the vacancy, and hold at low temperature while few guests are paired. But where a vacancy costs less than the binding energy, most guests on these sites are paired in equilibrium, so the one with equilibrium vacancies counts from the pair, and equals the migration barrier. Clusters aren't allowed for. A guest that prefers another sort of site has to pay that difference too. A removed host atom goes to a reservoir at either of two limits. Each is where the host meets that pure element (face-centred cubic Ir; O₂ gas) or, if that comes first, where the other element's vacancies cost nothing. Each method has its own limits, which are named as in r²SCAN. These are outer bounds, which ignore antisites, the host's other compounds and any that the guest would form. A relaxation volume is by how much the defect would swell the crystal at a fixed shape (which the bulk modulus also assumes), and directions are on the conventional cell's three axes.", "known_errors": "Against measurements, the main method's activation energies with equilibrium vacancies, taken at a pure element's chemical potential or midway between the two and not at these records' narrower limits, were 51% off on average (2.25 eV, and at worst 101% too high, for Mo in MoSi₂) for 10 cases in TiC, ZrC, NbC, NiAl, MoSi₂, TiSi₂, CoSi₂ and TiN, and 9 were too high. That misses our mark for the values. The other functionals erred alike. The cell's size and the search's limits explain a part. The rest, which wasn't tested, is probably that real samples are off stoichiometry, and diffuse by clusters of defects or along boundaries. So diffusion in a real film may be many decades faster. The barrier wasn't checked apart from the other terms. In tests, a final mesh 1.6 times as dense moved 9 barriers by 0.01 eV on average (0.4% of their size, and 0.03 eV at most), and 21 vacancies' formation energies by 0.03 eV on average (1.4% of their size, and 0.13 eV at most). Cells of twice the size moved 14 barriers by 0.09 eV on average (3.0% of their size, and 0.39 eV at most), and 12 vacancies' formation energies by 0.07 eV on average (2.3% of their size, and 0.29 eV at most). VASP in our DFT code's place moved 7 barriers by 0.01 eV on average (0.3% of their size, and 0.02 eV at most), and 4 vacancies' formation energies by 0.01 eV on average (0.3% of their size, and 0.02 eV at most). The search can miss a lower path or form. Of 53 routes that a test searched again, twice as hard and with other potentials, 4 ended with a saddle or a resting form over 0.1 eV lower, and 2 with one that much higher, by up to 23% of the barrier. Binding energies are less sure in proportion. The denser mesh moved 7 of them by 0.03 eV on average (9% of their size, and 0.06 eV at most), and the larger cells moved 10 by 0.04 eV (10%, and 0.14 eV at most).", "host": {"name": "IrO₂", "structure": "rutile", "space_group": "P4_2/mnm (136)", "r²SCAN lattice constants, Å": [4.488, 4.488, 3.161], "r²SCAN bulk modulus, GPa": 305, "supercell": "144 sites, at least 12.69 Å from their images", "formation energy, eV per atom": {"r²SCAN": -0.95, "PBEsol": -0.88, "RPBE": -0.61, "optB86b-vdW": -0.95}, "r²SCAN mean Bader charges, e": {"Ir": 1.86, "O": -0.93}, "r²SCAN chemical potentials, in eV from the pure elements'": {"Ir-rich": {"Ir": 0.0, "O": -1.43}, "O-rich": {"Ir": -2.86, "O": 0.0}}}, "values": {"migration barrier, eV": {"r²SCAN": 5.59, "PBEsol": 5.45, "RPBE": 4.84, "optB86b-vdW": 5.26}, "vacancy's formation energy, eV": {"against pure Ir": {"r²SCAN": 3.88, "PBEsol": 2.99, "RPBE": 2.2, "optB86b-vdW": 3.08}, "Ir-rich": {"r²SCAN": 3.88, "PBEsol": 2.99, "RPBE": 2.2, "optB86b-vdW": 3.08}, "O-rich": {"r²SCAN": 1.02, "PBEsol": 0.34, "RPBE": 0.38, "optB86b-vdW": 0.24}}, "activation energy with equilibrium vacancies, eV": {"Ir-rich": {"r²SCAN": 8.38, "PBEsol": 7.34, "RPBE": 6.0, "optB86b-vdW": 7.28}, "O-rich": {"r²SCAN": 5.59, "PBEsol": 5.45, "RPBE": 4.84, "optB86b-vdW": 5.26}}, "binding energy of the lowest pair, eV": {"r²SCAN": 1.09, "PBEsol": 1.1, "RPBE": 1.04, "optB86b-vdW": 1.05}, "activation energy at a fixed concentration of vacancies, eV": {"r²SCAN": 4.5, "PBEsol": 4.35, "RPBE": 3.8, "optB86b-vdW": 4.2}, "r²SCAN binding energy of a pair 5.49 Å apart, partly with the quicker settings, eV": 0.01, "the path's highest hop that moves the guest": {"in which": "the guest moves 1.57 Å", "its top over the lowest pair, eV": {"r²SCAN": 3.56, "PBEsol": 3.41, "RPBE": 3.25, "optB86b-vdW": 3.36}}, "directions": "That barrier is for travel in all three dimensions.", "agreement": "r²SCAN, PBEsol, RPBE and optB86b-vdW put the migration barrier from 4.84 to 5.59 eV, a spread of 13% of r²SCAN's value."}, "rates": {"about": "Each is log₁₀ of a rate in s⁻¹, as ν exp(−E/kT) with that functional's energy. ν is 4.9 THz, the frequency in a sine-shaped well of the limiting hop's r²SCAN height, length and mass. That leaves out the entropy and the number of equivalent hops, which can add two or more decades, and an error of 0.1 eV is 0.75 decades at 400 °C.", "one pair's passages over the highest saddle": {"100 °C": {"r²SCAN": -62.9, "PBEsol": -60.9, "RPBE": -52.7, "optB86b-vdW": -58.3}, "400 °C": {"r²SCAN": -29.2, "PBEsol": -28.1, "RPBE": -23.6, "optB86b-vdW": -26.7}, "800 °C": {"r²SCAN": -13.6, "PBEsol": -12.9, "RPBE": -10.1, "optB86b-vdW": -12.0}}}, "the lowest form, in r²SCAN": {"form": "The guest is on a site of Ir, 0.21 Å from its centre. Empty site: Ir (3.0 Å from the guest).", "guest's nearest atoms' distances, Å": {"O": [1.83, 1.83, 2.0, 2.0, 2.14, 2.14]}, "guest's Bader charge, e": 2.95, "guest's Bader volume, Å³": 9.3, "guest's moment, μB": 0.0, "relaxation volume, Å³": 1.0, "atoms around the guest (x y z from it, Å)": "O 0.95 -0.95 1.24; O -0.95 0.95 1.24; O -1.41 -1.41 -0.20; O 1.41 1.41 -0.20; O -0.86 0.86 -1.76; O 0.86 -0.86 -1.76; Ir 0.00 0.00 -3.34; O -1.43 3.14 -0.21; O -3.14 1.43 -0.21; O 1.43 -3.15 -0.21; O 3.15 -1.43 -0.21; Ir -2.27 -2.27 1.41; Ir 2.27 2.27 1.41"}, "the highest saddle, in r²SCAN": {"on a hop in which": "an atom of Ir moves 2.44 Å", "that atom's nearest atoms' distances, Å": {"O": [1.75, 1.9, 1.92]}, "guest's nearest atoms' distances, Å": {"O": [1.83, 1.88, 1.95, 1.98, 2.02, 2.13]}, "guest's Bader charge, e": 2.98, "guest's Bader volume, Å³": 9.0, "guest's moment, μB": 0.02, "relaxation volume, Å³": 7.6, "atoms around the guest (x y z from it, Å)": "O -0.78 0.78 1.45; O 0.85 -1.28 1.07; O -0.76 0.73 -1.64; O 1.56 1.22 0.03; O -1.34 -1.51 -0.01; O 1.00 -1.02 -1.59; Ir 0.16 -0.18 -3.18; O -1.28 2.99 0.01; O -3.00 1.28 0.01; Ir -2.13 2.13 1.60; Ir -2.15 2.14 -1.58"}, "path": {"about": "Energies here are r²SCAN's with the quicker settings, over form A, which is the lowest with the final ones. These hops can be repeated without end, and each round advances the guest by 3.16 Å along [0 0 1] on average.", "forms": {"A": {"energy, eV": 0.0, "form": "The guest is on a site of Ir, 0.21 Å from its centre. Empty site: Ir (3.0 Å from the guest)."}, "B": {"energy, eV": 3.05, "form": "The guest lies off the sites, 1.44 Å from the nearest. Empty sites: Ir (1.8 Å from the guest), Ir (1.8 Å from the guest)."}, "C": {"energy, eV": 2.92, "form": "The guest is on a site of Ir, 0.09 Å from its centre. Empty or shared sites: Ir (3.1 Å from the guest), Ir (3.5 Å from the guest). An atom of Ir (3.2 Å from the guest) lies off the sites, 1.91 Å from an atom of O."}, "D": {"energy, eV": 0.56, "form": "The guest is on a site of Ir, 0.25 Å from its centre. Empty site: Ir (3.3 Å from the guest)."}}, "hops": [{"from": "A", "to": "B", "in which": "the guest moves 1.57 Å", "top, eV": 3.56}, {"from": "B", "to": "A", "in which": "the guest moves 1.57 Å", "top, eV": 3.56}, {"from": "A", "to": "C", "in which": "an atom of Ir moves 2.44 Å", "top, eV": 5.59}, {"from": "C", "to": "D", "in which": "an atom of Ir moves 1.3 Å", "top, eV": 3.7}, {"from": "D", "to": "D", "in which": "an atom of Ir moves 3.08 Å", "top, eV": 5.28}, {"from": "D", "to": "C", "in which": "an atom of Ir moves 1.3 Å", "top, eV": 3.7}, {"from": "C", "to": "A", "in which": "an atom of Ir moves 2.44 Å", "top, eV": 5.59}]}, "run_times": ["r²SCAN relaxation of the perfect supercell, in our DFT code (144 atoms): 59 s on 16 vCPUs (AMD EPYC).", "r²SCAN single points at the full cutoff, on the fine mesh with a search for lower electronic states, and on the coarse mesh, in our DFT code, 3 runs (143 to 144 atoms): 539 to 2,387 s each on 32 vCPUs (AMD EPYC).", "single points in PBEsol, RPBE, optB86b-vdW, in our DFT code, 3 runs (143 to 144 atoms): 159 to 377 s each on 8 vCPUs (AMD EPYC, Intel Xeon).", "relaxations of a reference crystal or molecule in each functional, in our DFT code, 8 runs (1 to 6 atoms): 8 to 46 s each on 8 vCPUs (AMD EPYC).", "a search for forms and paths with the learned potential PET-MAD-S 1.6, which only proposes structures (143 atoms): 4,462 s on 8 vCPUs (AMD EPYC).", "a stretch of the search for the lowest path, which is many r²SCAN relaxations and elastic bands, in our DFT code, 5 runs (143 atoms): 2,781 to 6,937 s each on 16 vCPUs (Intel Xeon).", "a stretch of the search for the lowest path, which is many r²SCAN relaxations and elastic bands, in our DFT code, 2 runs (143 atoms): 1,334 to 2,255 s each on one H100.", "a search for forms and paths with the learned potential PET-OMat-S 1.0, which only proposes structures (143 atoms): 4,299 s on 8 vCPUs (AMD EPYC).", "r²SCAN single points at the full cutoff, on the fine mesh with a search for lower electronic states, and on the coarse mesh, in our DFT code, 5 runs (143 atoms): 40 to 226 s each on one H100.", "single points in PBEsol, RPBE, optB86b-vdW, in our DFT code (143 atoms): 168 s on one H100.", "a search for single sites' forms with the learned potential PET-MAD-S 1.6, which only proposes structures, 2 runs (143 to 144 atoms): 162 to 1,328 s each on 4 vCPUs (AMD EPYC).", "r²SCAN relaxations of one site, in our DFT code, 2 runs (143 to 144 atoms): 71 to 153 s each on 8 vCPUs (AMD EPYC)."]}